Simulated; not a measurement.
{"formula": "LaAsO", "space_group": "P2_1/m", "property": "band gap", "method": {"name": "HSE06, without phonons or spin–orbit coupling", "program": "dft", "known_error": "In our tests HSE06 closed several narrow gaps, of up to 0.3 eV, and an optical one of 0.75 eV. A zero can also be false where the real crystal has a lower symmetry."}, "notes": ["The calculation keeps the crystal's symmetry, so it could miss a gap that needs orbitals or charges to order, or atoms to pair."], "caution": "The crystal's structure or ground state is in some doubt; see the notes after the results.", "values": {"band_gap_eV": 0.0}, "structure": {"cell": {"a": 4.257, "b": 4.064, "c": 7.303, "beta": 100.55}, "sites": [["La", "2e", 0.2032, 0.25, 0.3354], ["As", "2e", 0.3696, 0.25, 0.9246], ["O", "2e", 0.7478, 0.25, 0.4931]], "relaxed_in": "r²SCAN", "starting_structure": "a calculated one from the Alexandria database"}, "ground_state": {"method": "r²SCAN", "program": "dft", "energy_above_hull_meV_per_atom": 20, "band_gap_eV": 0.0, "magnetic_order": "none"}, "notes_on_the_results": {"notes": ["The valence and conduction bands overlap, by at least 0.31 eV.", "The remaining notes are on the crystal's structure and ground state.", "Started from a learned potential's guess instead, DFT relaxes the crystal into another form, with space group Cmcm and 20.19 Å³ per atom, which is 20 meV per atom lower.", "Another structure of this formula, one from Alexandria in space group Cmcm, lies 20 meV per atom below the crystal.", "The ground state's bands, in r²SCAN, touch or overlap only slightly, and that functional can close a real gap."]}, "run_times": {"this_property": ["HSE06 single point with band energies (6 atoms, 128 k-points, bands at 6 k-points): 1.9 min on 16 vCPUs (AMD EPYC)."]}}